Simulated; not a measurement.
{"formula": "InP", "space_group": "F-43m", "property": "the elastic constants, and the bulk, shear and Young's moduli, in a hybrid", "method": {"name": "small strains in a hybrid, starting from the crystal as relaxed in PBE0", "program": "dft", "run_in": "PBE0", "as_run": ["The DFT code strained the relaxed crystal in PBE0. Its stresses are corrected for a coarse k-mesh by runs of r²SCAN."], "in_general": "The crystal is strained slightly along each independent direction, in the hybrid that relaxed it and its own magnetic order. Each cell's atoms are relaxed on a coarse k-mesh, and r²SCAN's change of stress on a fine one corrects for that, except in a magnetic or correlated insulator, or where a strain nearly closes r²SCAN's gap. The moduli are Hill's means at 0 K. The DFT code relaxes the crystal and each strained cell's atoms, and gives the stresses. Our own scripts combine them and fit the constants."}, "notes": ["The DFT code strained the relaxed crystal in PBE0. Its stresses are corrected for a coarse k-mesh by runs of r²SCAN."], "values": {"bulk_modulus_in_GPa": 71, "shear_modulus_in_GPa": 36, "Young's_modulus_in_GPa": 93}, "structure": {"cell": {"a": 5.896}, "sites": [["In", "4a", 0, 0, 0], ["P", "4c", 0.25, 0.25, 0.25]], "relaxed_in": "PBE0", "starting_structure": "a measured one from the Crystallography Open Database"}, "notes_on_the_results": {"notes": ["Elastic constants in GPa (atoms relaxed under strains of about 1%): C₁₁ = 102, C₁₂ = 54.7, C₄₄ = 48.0.", "A polycrystal, by Hill's mean: bulk modulus 70.5 GPa, shear modulus 36.2 GPa, Young's modulus 92.6 GPa, Poisson's ratio 0.28.", "Held at the hybrid's lattice and not its own, and with its atoms relaxed, r²SCAN gives a bulk modulus of 70.1 GPa and a shear modulus of 34.4 GPa."]}, "run_times": {"this_calculation": ["r²SCAN relaxation in a fixed cell for the elastic constants, 3 runs (2 atoms, 7×7×7 k-mesh): from 5 s (1 step) to 6 s (3 steps) on 4 vCPUs, summing to 16 s.", "PBE0 relaxation in a fixed cell for the elastic constants, 2 runs (2 atoms, 5×5×5 k-mesh, 2 steps): 29 to 30 s each on 16 vCPUs (Intel Xeon).", "r²SCAN single point for the elastic constants, 4 runs (2 atoms): from 2 s (5×5×5 k-mesh) to 3 s (7×7×7 k-mesh) on 4 vCPUs (AMD EPYC), summing to 10 s.", "Together these used 17 vCPU-minutes."]}}